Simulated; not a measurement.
{"formula": "ZrPd3Au4", "space_group": "Immm", "property": "Mössbauer parameters", "of": {"nucleus": "197Au"}, "method": {"name": "r²SCAN", "program": "dft", "known_error": "Those of linear gold(I) were 11 to 38% too small, and those of square-planar gold(III) up to 1.9 mm/s off, most of all where the measured one is near zero."}, "notes": ["Spin–orbit coupling is left out, which can move the gradients at and beside Au. In our tests it moved some heavy elements' by next to nothing, and Bi's in Bi₂Se₃ by over half."], "values": {"sites": {"Au1": {"isomer_shift_mm_per_s": null, "quadrupole_splitting_mm_per_s": 0.1, "Vzz_1e21_V_per_m2": 0.97, "asymmetry": 0.16, "Vzz_axis": "along c"}, "Au2": {"isomer_shift_mm_per_s": null, "quadrupole_splitting_mm_per_s": -1.18, "Vzz_1e21_V_per_m2": -11.1, "asymmetry": 0.14, "Vzz_axis": "along a"}}}, "structure": {"cell": {"a": 3.934, "b": 4.098, "c": 16.698}, "sites": [["Zr", "2a", 0, 0, 0], ["Pd", "2c", 0.5, 0.5, 0], ["Pd", "4j", 0.5, 0, 0.1197], ["Au", "4i", 0, 0, 0.2547], ["Au", "4j", 0.5, 0, 0.3782]], "relaxed_in": "r²SCAN", "starting_structure": "a calculated one from the Open Quantum Materials Database"}, "ground_state": {"method": "r²SCAN", "program": "dft", "energy_above_hull_meV_per_atom": 0, "magnetic_order": "none"}, "notes_on_the_results": {"notes": ["The parameters are for atoms at rest. Velocities are for the γ ray of 77.3 keV. The splitting has the sign of eQVzz, for the ground level's tabulated quadrupole moment Q of +547 mb (Stone, IAEA, INDC(NDS)-0833, 2021). A site's number counts its element's sites in the structure's order.", "At Au1 the isomer shift comes out as +0.15 mm/s.", "At Au2 the isomer shift comes out as +1.97 mm/s.", "By Löwdin's projections in the DFT code, Au1's d orbitals hold 9.77 electrons, and dxy + dx²−y² − (dxz + dyz)/2 − dz² is −0.01, with z along the axis of Vzz; Au2's d orbitals hold 9.66 electrons, and dxy + dx²−y² − (dxz + dyz)/2 − dz² is −0.03, with z along the axis of Vzz. These counts move charge from anions to cations, so they compare only between sites with like neighbours, and to about 0.03 electron. A positive imbalance makes Vzz more positive, but uneven p orbitals, which aren't counted, often outweigh it.", "The isomer shift is against a source in Pt, from the density at the nucleus by a straight line that is fitted to the measured shifts of 12 sites. It misses those by nearly a fifth of their range, so the shift isn't given as a value."]}, "run_times": {"this_property": ["r²SCAN single point with electric field gradients (8 atoms, 3,087 k-points): 97 s on 4 vCPUs (Intel Xeon).", "r²SCAN single point with electric field gradients on a coarser k-mesh as a check (8 atoms, 1,600 k-points): 1.8 min on 4 vCPUs (Intel Xeon).", "r²SCAN single point (8 atoms, 675 k-points): 33 s on 4 vCPUs (AMD EPYC).", "Together these used 16 vCPU-minutes."]}}